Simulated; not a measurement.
{"formula": "TiSi", "space_group": "Cmcm", "property": "optical response and colour of a metal", "method": {"name": "r²SCAN", "program": "dft", "known_error": "In our tests on 21 metals, its reflectance near 633 nm missed the measured one by 4 percentage points in the median, but by 19 to 28 in copper, TiN and AuAl₂, and in an earlier test by 38 in VN."}, "notes": ["The spectrum is that of independent particles, without local fields or spin–orbit coupling. The free electrons' damping isn't calculated, but taken as 0.1 eV. The transitions between bands are smeared by 0.1 eV, and their lifetimes, which would smooth peaks and dips, are left out.", "A reflectance is a flat surface's at normal incidence, and the colour is that of its mirror reflection in daylight. They and ε are means over polarisations. The film is free-standing and has that mean ε, and the sunlight is AM1.5G. The sphere is far smaller than the wavelength, and a value for a range is a mean over photon energy.", "The lowest plasmon is taken as the first energy at which ε₁ rises through zero with an ε₂ under 2, or under 5 if that zero is sharp. The strongest peak of energy loss can lie far higher. Over 8 eV ε₁ often grazes zero, so the plasmon can be many eV wide, and another zero could have counted. Its energy hasn't been tested against measurement."], "structure": {"cell": {"a": 3.509, "b": 9.358, "c": 3.593}, "sites": [["Ti", "4c", 0, 0.144, 0.25], ["Si", "4c", 0, 0.4171, 0.25]], "relaxed_in": "r²SCAN", "starting_structure": "a calculated one from the Alexandria database"}, "values": {"unscreened_plasma_energy_of_free_electrons_eV": 3.09, "least_unscreened_plasma_energy_over_polarisations_eV": 2.95, "polarisation_of_plasmon_and_onset": "along c", "lowest_plasmon_eV": 18.79, "interband_onset_eV": null, "reflectance_percent": {"450 nm": 46, "550 nm": 48, "633 nm": 51, "650 nm": 51}, "permittivity_at_633_nm": {"ε1": 1.4, "ε2": 17}, "interband_ε2": {"0.5 eV": 65, "0.75 eV": 50, "1 eV": 37, "1.25 eV": 29, "1.5 eV": 23, "2 eV": 17, "3 eV": 13, "5 eV": 10}, "colour_CIELAB": {"L*": 75, "a*": 0, "b*": 2, "C*": 2}, "sunlight_absorbed_by_an_opaque_piece_percent": 45, "daylight_through_a_10_nm_film_percent": 27, "width_of_hyperbolic_range_eV": 0.0, "absorption_of_a_small_sphere_in_water_um2_per_um3": {"400 to 700 nm": 15, "700 to 1350 nm": 5.5}, "mean_interband_ε2_from_800_to_2500_nm": 39}, "ground_state": {"method": "r²SCAN", "program": "dft", "energy_above_hull_meV_per_atom": 0, "magnetic_order": "none"}, "notes_on_the_results": {"notes": ["The free electrons' plasma energy is 3.09 eV (3.0 along a, 3.0 along b and 3.3 along c). The plasmon is given for light polarised along c, where the crystal conducts best. That polarisation's ε₁ first rises through zero at 1.37 eV, but with an ε₂ of 24 that is too damped to count as a plasmon. The lowest zero that is sharp, or has little loss, is the plasmon at 18.79 eV.", "Up to 8 eV, the mean ε₂ of the transitions between bands has local peaks of 15 at 5.5 eV and 13 at 6.6 eV. For light polarised along c, the ε₂ of the transitions between bands is already over 1 at 0.3 eV, the lowest energy that is looked at, so no onset is given. A clear window, in which it stays under 1 just above the plasmon, is looked for only where the plasmon lies under 5 eV.", "At 633 nm, by axis, ε is 2.6 + 15i along a, −3.3 + 18i along b and 5.0 + 19i along c. Depending on the polarisation, it reflects 46% along a, 56% along b and 50% along c, a contrast of 9 points by the unrounded values.", "Between 0.5 and 5 eV, a small sphere of it in water absorbs with its most prominent peak at 4.24 eV, where its cross-section for each volume is 39 μm² per μm³ and ε is 0.05 + 8.1i for the polarisation that absorbs most. The sphere's plasmon needs ε₁ near −3.5 and a small ε₂.", "From 0.31 eV to 2.27 eV, ε₁ is negative for one polarisation and positive for another, and that is the widest of several such stretches. But to count as hyperbolic it has to be larger in size than ε₂ in both, and no such range is 0.05 eV wide. Within that stretch it comes nearest at 0.61 eV, where ε is −5.9 + 73i along a, 13 + 47i along b and −15 + 56i along c."]}, "run_times": {"this_property": ["r²SCAN single point with independent-particle optics (4 atoms, 972 k-points, 29 empty bands): 2.9 min on 4 vCPUs (AMD EPYC)."]}}